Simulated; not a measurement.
{"series": "Ti(N(CH3)2)4* → Ti(CH3NCH2)(N(CH3)2)3* + H* on C54-TiSi₂(111)", "what_changes": "the layer that covers the face", "about": "These values are gathered from the members' own records, and the series may have further members that aren't given here. A pair of members is compared in the methods that have both. The methods disagree on it if two put it in opposite orders, each by more than any stated margin, and it's otherwise too close to tell if one is within that margin. Signs are counted likewise. A percentage is null where the mean size is within the margin. Agreement between methods doesn't show that they're right.", "quantities": [{"quantity": "the top above the free molecule, in eV", "methods_and_checks": ["Plane-wave PAW DFT. rev-vdW-DF2 made the structures and vibrations, from starts that learned potentials proposed, and r²SCAN+rVV10, optB88-vdW and RPBE are single points on those structures. optB88-vdW is close kin to rev-vdW-DF2, so their agreement shows little. RPBE has no dispersion, so it binds large fragments too weakly, to the slab and to each other. A star marks what is adsorbed. Energies are electronic, with no zero-point energy unless they say so. PET-MAD ran with D3 dispersion. A covered cell keeps its whole layer, and no barrier to getting through that is counted. Against 15 barriers of small molecules on Ru, Rh, Ir and NiAl, derived from measurements (three are those of functionals that match molecular beams, one of them RPBE), the mean absolute error was 0.41 eV (46% of the mean size) in rev-vdW-DF2, 0.50 (55%) in r²SCAN+rVV10, 0.35 (39%) in optB88-vdW and 0.16 (18%) in RPBE. On average rev-vdW-DF2 put the 7 from the gas 0.56 eV (77%) too low, the 5 splittings on the surface 0.29 eV (31%) too low and the 3 recombinations 0.28 eV (22%) too high. In rev-vdW-DF2, 29 differences between them of over 0.2 eV (0.87 on average) were 58% off, and 86% had the right sign. So rev-vdW-DF2 missed our pass mark (0.2 eV and 25%, with differences under 50% off and 85% right in sign). RPBE met it. Trends between faces are barely tested. No measured case had a halogen, a precursor or a large ligand, or was on Mo or a silicide. That check is of clean faces. Among spectators only two values were checked, water's binding among O on Ru and CO's barrier to burning among O on Rh (with 0.44 of a layer, against the measured 0.5), and the mean absolute error was 0.18 eV (20% of the mean size) in rev-vdW-DF2, 0.33 (37%) in r²SCAN+rVV10, 0.18 (21%) in optB88-vdW and 0.27 (30%) in RPBE. These are too few for a pass."], "members": [{"member": "none", "rev-vdW-DF2": -0.62, "r²SCAN+rVV10": -0.71, "optB88-vdW": -0.73, "RPBE": 1.74}, {"member": "N(CH3)2*, 7 in the cell, or 3.9 a nm²", "note": "Its own record lists doubts.", "rev-vdW-DF2": 1.0, "r²SCAN+rVV10": 1.03, "optB88-vdW": 0.72, "RPBE": 2.16}, {"member": "I*, 10 in the cell, or 5.5 a nm²", "note": "Its own record lists doubts.", "rev-vdW-DF2": 0.03, "r²SCAN+rVV10": -0.13, "optB88-vdW": -0.21, "RPBE": 1.89}, {"member": "CH3*, 14 in the cell, or 7.7 a nm²", "note": "Its own record lists doubts.", "rev-vdW-DF2": 1.16, "r²SCAN+rVV10": 1.24, "optB88-vdW": 0.92, "RPBE": 2.54}, {"member": "Cl*, 16 in the cell, or 8.8 a nm²", "note": "Its own record lists doubts. ", "rev-vdW-DF2": 0.84, "r²SCAN+rVV10": 0.58, "optB88-vdW": 0.46, "RPBE": 3.53}, {"member": "Si*, 16 in the cell, or 8.8 a nm²", "note": "Its own record lists doubts.", "r²SCAN+rVV10": -0.71, "optB88-vdW": -0.7, "RPBE": 1.39}, {"member": "H*, 24 in the cell, or 13.2 a nm²", "note": "Its own record lists doubts. ", "r²SCAN+rVV10": -0.58, "optB88-vdW": -0.32, "RPBE": 2.49}, {"member": "Ti*, 32 in the cell, or 17.6 a nm²", "note": "Its own record lists doubts.", "rev-vdW-DF2": -2.86, "r²SCAN+rVV10": -3.16, "optB88-vdW": -2.82, "RPBE": 0.22}]}]}